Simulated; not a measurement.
{"formula": "Ag2SO4", "space_group": "I-42m", "property": "Seebeck coefficient against doping and temperature", "of": {"carriers": "holes"}, "method": {"name": "Boltzmann equation at a constant relaxation time, on HSE06's bands with spin–orbit coupling, as our own script fitted them to its levels and r²SCAN's", "program": "The DFT code and BoltzTraP2 26.3.1", "known_error": "In our only tests with gaps over 1 eV in r²SCAN, on three oxides and TiCoSb, whose gaps reach 2.2 eV, it fell short of all 14 measured coefficients, typically by a third."}, "notes": ["BoltzTraP2 interpolated the bands from 114 k-points that symmetry leaves distinct, and misses further points near the edges by about 2 meV.", "Each mass is that of one parabolic band with as many holes and the same conductivity or Seebeck coefficient.", "The values without an axis are for grains of all orientations side by side.", "While one sign of carrier conducts, the coefficient depends on how the relaxation time changes with energy, and not on its length. The second set of values has scattering in proportion to the density of states, which in doped crystals missed measurements by more, nearly always falling short, and sometimes had the wrong sign.", "The highest power factor is sought among the dopings of 10¹⁷ to 10²¹ per cm³ that give the coefficient the carriers' own sign, and leave the Fermi level within 0.5 eV of the gap.", "Doping only moves the Fermi level in the static crystal's bands, which is crude at 10²¹ per cm³. Phonon drag and polarons are left out, and whether the crystal can be so doped or so heated isn't calculated.", "The remaining notes are on the crystal's structure and ground state.", "r²SCAN puts Cu's and Ag's filled d levels too high, so such a compound's gap is typically 0.8 to 1.5 eV too narrow, and can close."], "caution": "The crystal's structure or ground state is in some doubt; see the notes after the results.", "structure": {"cell": {"a": 5.953, "c": 5.959}, "sites": [["Ag", "4d", 0, 0.5, 0.25], ["S", "2a", 0, 0, 0], ["O", "8i", 0.1459, 0.1459, 0.141]], "relaxed_in": "r²SCAN", "starting_structure": "a calculated one from the Alexandria database"}, "values": {"net_doping_per_cm3": [1e+18, 1e+19, 1e+20, 1e+21], "seebeck_coefficient_microvolt_per_K": {"300 K": [503, 307, 130, 34], "600 K": [595, 397, 208, 69], "900 K": [651, 454, 260, 102]}, "seebeck_coefficient_with_scattering_by_density_of_states_microvolt_per_K": {"300 K": [455, 260, 90, 10], "600 K": [541, 344, 157, 23], "900 K": [591, 393, 201, 40]}, "seebeck_coefficient_by_axis_microvolt_per_K": {"a": {"300 K": [504, 307, 130, 35], "600 K": [595, 398, 209, 70], "900 K": [652, 454, 261, 102]}, "c": {"300 K": [501, 305, 129, 32], "600 K": [592, 395, 206, 66], "900 K": [648, 451, 258, 101]}}, "conductivity_over_relaxation_time_1e18_per_ohm_m_s": {"300 K": [0.028, 0.28, 2.7, 21], "600 K": [0.026, 0.26, 2.5, 21], "900 K": [0.024, 0.24, 2.3, 19]}, "conductivity_over_relaxation_time_by_axis_1e18_per_ohm_m_s": {"a": {"300 K": [0.035, 0.35, 3.4, 27], "600 K": [0.033, 0.32, 3.2, 26], "900 K": [0.03, 0.3, 2.9, 24]}, "c": {"300 K": [0.013, 0.13, 1.3, 9.9], "600 K": [0.012, 0.12, 1.2, 9.5], "900 K": [0.011, 0.11, 1.1, 8.8]}}, "fermi_level_below_the_valence_band_top_eV": {"300 K": [-0.09, -0.02, 0.06, 0.29], "600 K": [-0.23, -0.11, 0.03, 0.28], "900 K": [-0.4, -0.22, -0.03, 0.26]}, "conductivity_mass_in_electron_masses": {"300 K": [1.0, 1.0, 1.1, 1.3], "600 K": [1.1, 1.1, 1.1, 1.4], "900 K": [1.2, 1.2, 1.2, 1.5]}, "seebeck_mass_in_electron_masses": {"300 K": [1.1, 1.1, 1.1, 1.1], "600 K": [1.1, 1.1, 1.1, 1.2], "900 K": [1.1, 1.1, 1.1, 1.2]}, "highest_power_factor_over_relaxation_time_1e10_W_per_m_K2_s": {"300 K": 4.5, "600 K": 12, "900 K": 21}, "doping_at_that_power_factor_per_cm3": {"300 K": 9e+19, "600 K": 3e+20, "900 K": 5e+20}, "seebeck_coefficient_at_that_power_factor_microvolt_per_K": {"300 K": 135, "600 K": 137, "900 K": 144}, "gap_of_these_bands_eV": 2.61}, "ground_state": {"method": "r²SCAN", "program": "dft", "energy_above_hull_meV_per_atom": 26, "magnetic_order": "none"}, "notes_on_the_results": {"notes": ["The bands are r²SCAN's, corrected by a fit to HSE06's own levels at 51 k-points. Near the edges the fit misses a point that is left out of it by about 2 meV, on average.", "The bands have a gap of 2.61 eV, against a gap of 1.32 eV in r²SCAN with spin–orbit coupling.", "Within 0.3 eV of their top, the valence bands have maxima at the zone-boundary point k = (0, 0, 1) (one valley). Here k is in the reciprocal axes of the conventional cell. Valleys with a barrier of under 15 meV between them count as one.", "The remaining notes are on the crystal's structure and ground state.", "The crystal lies 26 meV per atom above another structure of this formula, one from the Materials Project in space group Fddd."]}, "run_times": {"this_property": ["r²SCAN+SOC single point with band energies, 2 runs (7 atoms, 5×5×5 k-mesh): 11 s (bands at 40 k-points) and 26 s (bands at 80 k-points) on 16 vCPUs (Intel Xeon).", "r²SCAN+SOC single point with band energies, 3 runs (7 atoms, 5×5×5 k-mesh): from 17 s (bands at 22 k-points) to 18 s (bands at 12 k-points) on 4 vCPUs (Intel Xeon), summing to 52 s.", "Gaussian-process model of a hybrid's correction to the bands, 3 runs: 1 s each on 4 vCPUs (AMD EPYC), summing to 3 s.", "HSE06+SOC single point with band energies, 2 runs (7 atoms, 4×4×4 k-mesh, light settings): 1.7 min (bands at 21 k-points) and 1.9 min (bands at 17 k-points) on 16 vCPUs (Intel Xeon).", "BoltzTraP2, band interpolation and Boltzmann transport (7 atoms, 6 bands, 114 irreducible k-points): 6 s on 4 vCPUs (AMD EPYC).", "BoltzTraP2, band interpolation and search for valleys (7 atoms, 6 bands, 114 irreducible k-points): 4 s on 4 vCPUs (AMD EPYC).", "Together these used 72 vCPU-minutes."]}}